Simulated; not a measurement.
{"formula": "Mo3Fe", "space_group": "Cmmm", "property": "Bader charges", "method": {"name": "r²SCAN, with Bader's analysis of the density", "program": "our DFT code", "known_error": "In our tests on over 100 crystals, our DFT code's and VASP's mean charges of an element differed by 0.01 e in the median, and by about 0.3 e at most, in perchlorates, where our DFT code's match a calculation with all the electrons."}, "notes": ["A Bader charge is not an oxidation state: in a salt it's usually smaller, and in an alloy it also counts how the atoms share the space.", "Our own script averages the atoms' charges, and gives any maximum of the density on a bond between two like atoms of a non-metal or metalloid to those atoms.", "Electrons between the atoms, as in an electride, count as an atom's unless the density has a maximum there.", "The remaining notes are on the crystal's structure and ground state.", "r²SCAN puts the magnetic metals Cr, Fe and Co too low in energy beside many of their compounds, so one that has been made can seem unstable, most of all where that element is among its competing phases.", "r²SCAN can give a metal moments that are too large, or that the real one lacks, and can choose the wrong order."], "values": {"mean_charges_e": {"Mo": 0.02, "Fe": -0.07}, "mean_basin_volumes_Å3": {"Mo": 15.4, "Fe": 12.8}}, "structure": {"cell": {"a": 3.147, "b": 4.322, "c": 8.681}, "sites": [["Mo", "2a", 0, 0, 0], ["Mo", "4l", 0, 0.5, 0.2594], ["Fe", "2d", 0, 0, 0.5]], "relaxed_in": "r²SCAN", "starting_structure": "a calculated one from the Alexandria database"}, "ground_state": {"method": "r²SCAN", "program": "our DFT code", "energy_above_hull_meV_per_atom": 83, "magnetic_order": "antiferromagnetic"}, "run_times": {"this_property": ["Our DFT code, r²SCAN single point with Bader charges (8 atoms, 972 k-points, spin-polarised): 23 s on 16 vCPUs (AMD EPYC)."]}}